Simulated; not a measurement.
{"formula": "TmAu2", "space_group": "I4/mmm", "property": "an error bar on a formation energy", "method": {"name": "BEEF-vdW's ensemble, starting from the crystal as relaxed in r²SCAN", "program": "VASP 6.6.1", "settings": {"compare": "elements"}, "run_in": "BEEF-vdW", "as_run": ["Energies in BEEF-vdW, by VASP. Each spread is one standard deviation over its ensemble of functionals, with the structures and densities held.", "The crystal was relaxed again in BEEF-vdW, and its volume grew by 5.2%."], "by_quantity": ["formation energy: BEEF-vdW, with its ensemble's spread"], "in_general": "The crystal, its elements and competing phases are relaxed in BEEF-vdW, a trained functional with an ensemble of variants (Wellendorff et al., 2012). Of our 124 nonmagnetic compounds, 65% had a measured enthalpy within one spread. BEEF-vdW's formation enthalpies were 0.18 eV per atom too shallow for insulators, 0.12 for carbides, nitrides and borides, and about right for intermetallics. The spread misses errors that all variants share, as in NiO. VASP gives the energies, their parts, forces and stresses, and ASE makes the ensemble's members from the parts. Our own scripts step the structures to their minima, take differences between phases, and work out the members' spread and shares.", "caveats": ["Our PAW files hold the 4f electrons of Tm in the core, as those of a trivalent ion, so its 4f moments and levels are left out unless a method treats that shell by name."]}, "notes": ["Energies in BEEF-vdW, by VASP. Each spread is one standard deviation over its ensemble of functionals, with the structures and densities held.", "It wasn't set against any competing phase."], "values": {"formation_energy_in_BEEF-vdW_in_eV_per_atom": -0.86, "spread_of_the_formation_energy_over_BEEF-vdW's_ensemble_in_eV_per_atom": 0.131}, "structure": {"cell": {"a": 3.67, "c": 8.91}, "sites": [["Tm", "2a", 0, 0, 0], ["Au", "4e", 0, 0, 0.3356]], "relaxed_in": "r²SCAN", "starting_structure": "a measured one from the Crystallography Open Database"}, "notes_on_the_results": {"notes": ["The crystal was relaxed again in BEEF-vdW, and its volume grew by 5.2%.", "Formation energy: −0.860 eV per atom, with a spread of 0.131, from hcp Tm (space group P6_3/mmc) and fcc Au (space group Fm-3m)."], "on_the_method": {"uncertainty_of_the_calculation": {"formation energy": "0.13 eV per atom"}}}, "run_times": {"this_calculation": ["VASP, BEEF-vdW single point (3 atoms, 75 k-points, light settings): 12 s on 16 vCPUs (Intel Xeon).", "The learned potential PET-OMat, finite-difference Hessian to precondition DFT's relaxation, 2 runs (3 atoms): 7 to 10 s each on 4 vCPUs (AMD EPYC).", "VASP, BEEF-vdW relaxation, 2 runs (3 atoms): 69 s (400 k-points, 4 steps) and 2.0 min (1,600 k-points, 3 steps) on 16 vCPUs.", "VASP, BEEF-vdW single point with its error ensemble, 3 runs: from 13 s (1 atom, 18×18×18 k-mesh) to 45 s (3 atoms, 1,600 k-points) on 16 vCPUs, summing to 85 s.", "Together these used 77 vCPU-minutes."]}}